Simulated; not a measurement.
{"formula": "Sr3TlBi2", "space_group": "Immm", "property": "electric field gradients and quadrupole couplings", "method": {"name": "r²SCAN+rVV10", "program": "dft", "known_error": "In our tests on 74 crystals, 83 quadrupole couplings of various elements lay typically 10% from the measured ones, and within 25% four times in five, though small ones can be far off."}, "notes": ["The gradients are for atoms at rest. Vzz is the tensor's principal value of largest size. A coupling is the size of eQVzz/h, for the isotope's tabulated quadrupole moment Q (Stone, IAEA, INDC(NDS)-0833, 2021, and for Bi arXiv:2503.19488). A site's number counts its element's sites in the structure's order. The gradients are calculated with harder PAW data than usual, which can change the gradients at elements other than Bi by about a tenth.", "Spin–orbit coupling is left out, which can move the gradients at and beside Tl and Bi. In our tests it moved some heavy elements' by next to nothing, and Bi's in Bi₂Se₃ by over half."], "caution": "Some of these results are doubtful; see the notes after them.", "values": {"sites": {"Sr1": {"Vzz_1e21_V_per_m2": 3.75, "asymmetry": 0.07, "isotope": "87Sr", "quadrupole_coupling_size_MHz": 27.6, "highest_NQR_line_MHz": 4.6}, "Sr2": {"Vzz_1e21_V_per_m2": 2.51, "asymmetry": 0.37, "isotope": "87Sr", "quadrupole_coupling_size_MHz": 18.5, "highest_NQR_line_MHz": 3.05}, "Tl": {"Vzz_1e21_V_per_m2": -32.9, "asymmetry": 0.12}, "Bi": {"Vzz_1e21_V_per_m2": -19.4, "asymmetry": 0.38, "Vzz_axis": "along a", "isotope": "209Bi", "quadrupole_coupling_size_MHz": 198, "highest_NQR_line_MHz": 32.5}}}, "structure": {"cell": {"a": 4.664, "b": 5.082, "c": 18.181}, "sites": [["Sr", "2a", 0, 0, 0], ["Sr", "4j", 0.5, 0, 0.3265], ["Tl", "2c", 0.5, 0.5, 0], ["Bi", "4j", 0.5, 0, 0.1394]], "relaxed_in": "r²SCAN+rVV10", "starting_structure": "a guess, made by putting other elements into another crystal's structure, and relaxing or resizing it with learned potentials"}, "ground_state": {"method": "r²SCAN+rVV10", "program": "dft", "energy_above_hull_meV_per_atom": 2, "magnetic_order": "none"}, "notes_on_the_results": {"notes": ["By Löwdin's projections, Bi's p orbital along the axis of Vzz holds 1.35 electrons, and the two across it 1.26 each on average. These counts move charge from anions to cations, so they compare only between sites with like neighbours, and to about 0.03 electron. In our tests an imbalance of under 0.2 electron followed the gradient poorly.", "At Sr1, Sr2 and Tl, a coarser mesh of k-points may change the gradient by up to a quarter, or by 0.04 × 10²¹ V/m² where it is small.", "The remaining notes are on the crystal's structure and ground state.", "Spin–orbit coupling takes the ground state's density of states at the Fermi level from 0.13 to 0.25 per eV per atom."]}, "run_times": {"this_property": ["r²SCAN+rVV10 single point with electric field gradients, 2 runs (6 atoms, 800 eV cutoff): 32 s (972 k-points) and 50 s (1,944 k-points) on 16 vCPUs (Intel Xeon).", "r²SCAN+rVV10 single point (6 atoms, 392 k-points): 39 s on 4 vCPUs (Intel Xeon).", "Together these used 24 vCPU-minutes."]}}